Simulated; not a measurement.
{"formula": "ZrTiBr4", "space_group": "Cm", "property": "Bader charges", "method": {"name": "r²SCAN+U+rVV10 (U = 1.4 eV on Ti), with Bader's analysis of the density", "program": "our DFT code", "known_error": "In our tests on over 100 crystals, our DFT code's and VASP's mean charges of an element differed by 0.01 e in the median, and by about 0.3 e at most, in perchlorates, where our DFT code's match a calculation with all the electrons."}, "notes": ["A Bader charge is not an oxidation state: in a salt it's usually smaller, and in an alloy it also counts how the atoms share the space.", "Our own script averages the atoms' charges, and gives any maximum of the density on a bond between two like atoms of a non-metal or metalloid to those atoms.", "The remaining notes are on the crystal's structure and ground state.", "In our tests on five chlorides and bromides, the gap in r²SCAN with a U was up to 1.5 eV too narrow.", "r²SCAN+U+rVV10 can choose the wrong magnetic order, or give one to a crystal that really has none."], "structure": {"cell": {"a": 13.954, "b": 3.534, "c": 6.344, "beta": 101.8}, "sites": [["Zr", "2a", 0, 0, 0], ["Ti", "2a", 0.4925, 0, 0.603], ["Br", "2a", 0.1045, 0, 0.4298], ["Br", "2a", 0.3841, 0, 0.1723], ["Br", "2a", 0.6432, 0, 0.9446], ["Br", "2a", 0.8543, 0, 0.6495]], "relaxed_in": "r²SCAN+U+rVV10 (U = 1.4 eV on Ti)", "starting_structure": "a calculated one from the Alexandria database"}, "values": {"mean_charges_e": {"Zr": 1.56, "Ti": 1.2, "Br": -0.69}, "mean_basin_volumes_Å3": {"Zr": 15.5, "Ti": 12.8, "Br": 31.2}}, "ground_state": {"method": "r²SCAN+U+rVV10", "program": "our DFT code", "energy_above_hull_meV_per_atom": 88, "magnetic_order": "antiferromagnetic"}, "run_times": {"this_property": ["Our DFT code, r²SCAN+U+rVV10 single point with Bader charges (12 atoms, 150 k-points, spin-polarised): 43 s on 16 vCPUs (AMD EPYC)."]}}